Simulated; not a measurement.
{"material": "Ga0.75Sc0.25N with B on 2.08% of the cation sites, stress-free", "wanted": "its permittivity, stiffness and piezoelectric constants", "series": ["Wurtzites with 1 B on cation sites, in a cell of 48 formula units, stress-free: the host changes", "Ga0.75Sc0.25N with 1 X on cation sites, in a cell of 48 formula units, stress-free: the element X changes", "Ga0.75Sc0.25N with n B on cation sites, in a cell of 48 formula units, stress-free: the number n changes"], "method": "Plane-wave PAW DFT in our DFT code, at 0 K, in a neutral periodic cell of 48 formula units, Ga35Sc12BN48, with a smooth cutoff centred at 570 eV (510 in HSE06). Structures were searched with the learned potential PET-MAD, and relaxed on the forces of r²SCAN+rVV10. The cations are in one fixed quasi-random arrangement. The cell's a and c are relaxed, and it keeps its hexagonal shape. Values in r²SCAN, PBEsol, LDA and HSE06 are each relaxed again in that functional, on its own lattice. Gaps are between the last filled and the first empty level on four k-points that include Γ, after a search for lower electronic states. Optical permittivities and Born charges are by perturbation theory, on k-points that our DFT code refines. The ions' harmonic response, the stiffness and the Berry phases are by finite differences on a shifted 2×2×2 k-mesh, and in HSE06 on those four points.", "definitions": "Permittivities are relative and at fixed strain, stiffnesses are at fixed field, and piezoelectric constants are the proper ones. All are those of one domain, with no part from moving walls, hopping defects or a change of phase. Axis 3 is c, from a cation to the anion that it bonds along c, and the tensors are averaged about it. d33f = e33/C33 and e31f = e31 − e33·C13/C33 are a clamped film's, kt² = e33²/(e33² + ε₀·ε33·C33), and the sound speed is the longitudinal one at open circuit. The effective polar frequency is that at which one vibration with all the Born charges' strength would give the ions' part of the permittivity. The shifts are means along axis 3, for a field or a strain along it, and linearity is tested only there. Coordinations are Hoppe's effective ones.", "known_errors": ["Mean errors of r²SCAN+rVV10 against measurements at room temperature, with marks that were set beforehand: undoped wurtzites' stiffness, 5% on 15 values (mark 10%); undoped wurtzites' piezoelectric constants, 17% on 6 values (mark 20%); undoped wurtzites' static permittivity, 8% on 5 values (mark 15%); d33 in wurtzite alloys other than AlScN, 57% on 4 values (mark 30%), which misses; their gain in d33, 37% on 6 changes with doping (mark 50%); wurtzites' optical permittivity, 12% on 11 values (mark 10%) and 37% on 5 changes with doping (mark 50%), which misses.", "For GaN alone, the sizes were off by these amounts: static permittivity +0 to +1% (2 values); stiffness −2 to +5% (5 values); optical permittivity +1% (1 value).", "Most alloys' measured values are films' or resonators', and laboratories differ by up to about half, so that error may not all be the method's. Strained films, GaN's piezoelectric constants and hosts other than AlN, GaN and ZnO weren't checked against measurements.", "Against denser k-meshes, in three alloys, the semilocal permittivities, stiffnesses and e33 moved by 0.2% at most, and the shears' e by under 2%.", "In 8 polar cells VASP, along our DFT code's patterns of shifts, differed on average by 12.6% in the ions' part of ε33, 1.2% in e33 and 0.3% in C33.", "In 12 nitride alloys, the standard deviation between two or three quasi-random arrangements was 0 to 8% in e33, 1 to 12% in d33f and 0 to 5% in ε33."], "phases": {"wurtzite": {"static_permittivity_33": {"r²SCAN+rVV10": 12.75, "r²SCAN": 12.82, "PBEsol": 13.44, "LDA": 13.04, "HSE06": 12.35}, "static_permittivity_11": {"r²SCAN+rVV10": 10.52, "r²SCAN": 10.59, "PBEsol": 11.09, "LDA": 10.75, "HSE06": 10.16}, "optical_permittivity_33": {"r²SCAN+rVV10": 5.86, "r²SCAN": 5.85, "PBEsol": 6.39, "LDA": 6.26, "HSE06": 5.47}, "optical_permittivity_11": {"r²SCAN+rVV10": 5.7, "r²SCAN": 5.68, "PBEsol": 6.18, "LDA": 6.07, "HSE06": 5.32}, "e33_C_per_m2": {"r²SCAN+rVV10": 1.53, "r²SCAN": 1.43, "PBEsol": 1.5, "LDA": 1.61, "HSE06": 1.47}, "e31_C_per_m2": {"r²SCAN+rVV10": -0.53, "r²SCAN": -0.49, "PBEsol": -0.52, "LDA": -0.56, "HSE06": -0.5}, "e15_C_per_m2": {"r²SCAN+rVV10": -0.25, "r²SCAN": -0.23, "PBEsol": -0.25, "LDA": -0.28, "HSE06": -0.24}, "d33_pm_per_V": {"r²SCAN+rVV10": 9.0, "r²SCAN": 8.3, "PBEsol": 9.4, "LDA": 9.7, "HSE06": 8.3}, "d31_pm_per_V": {"r²SCAN+rVV10": -3.6, "r²SCAN": -3.3, "PBEsol": -3.8, "LDA": -3.9, "HSE06": -3.3}, "d15_pm_per_V": {"r²SCAN+rVV10": -3.0, "r²SCAN": -2.7, "PBEsol": -3.2, "LDA": -3.4, "HSE06": -2.7}, "d33f_pm_per_V": {"r²SCAN+rVV10": 5.7, "r²SCAN": 5.33, "PBEsol": 5.88, "LDA": 5.98, "HSE06": 5.4}, "e31f_C_per_m2": {"r²SCAN+rVV10": -1.23, "r²SCAN": -1.12, "PBEsol": -1.21, "LDA": -1.32, "HSE06": -1.14}, "thickness_coupling_kt2_percent": {"r²SCAN+rVV10": 7.2, "r²SCAN": 6.3, "PBEsol": 6.9, "LDA": 7.7, "HSE06": 6.8}, "C33_GPa": {"r²SCAN+rVV10": 268, "r²SCAN": 268, "PBEsol": 255, "LDA": 269, "HSE06": 272}, "C11_GPa": {"r²SCAN+rVV10": 304, "r²SCAN": 302, "PBEsol": 289, "LDA": 306, "HSE06": 310}, "C12_GPa": {"r²SCAN+rVV10": 145, "r²SCAN": 140, "PBEsol": 138, "LDA": 149, "HSE06": 141}, "C13_GPa": {"r²SCAN+rVV10": 122, "r²SCAN": 119, "PBEsol": 117, "LDA": 127, "HSE06": 120}, "C44_GPa": {"r²SCAN+rVV10": 83, "r²SCAN": 83, "PBEsol": 78, "LDA": 81, "HSE06": 87}, "sound_speed_along_c_km_per_s": {"r²SCAN+rVV10": 7.36, "r²SCAN": 7.35, "PBEsol": 7.17, "LDA": 7.28, "HSE06": 7.41}, "gap_eV": {"r²SCAN+rVV10": 2.85, "r²SCAN": 2.86, "PBEsol": 2.41, "LDA": 2.62, "HSE06": 3.65}, "lattice_constants_A": {"r²SCAN+rVV10": [3.256, 5.164], "r²SCAN": [3.262, 5.178], "PBEsol": [3.257, 5.168], "LDA": [3.228, 5.12], "HSE06": [3.262, 5.172]}, "what_explains_them_in_r²SCAN+rVV10": {"c_over_a": 1.586, "mean_u": 0.3843, "least_and_most_buckling_of_a_column_A": [0.45, 0.78], "volume_per_cation_site_A3": 23.71, "density_g_per_cm3": 5.344, "by_element": {"Ga": {"coordination": 4.0, "bond_A": 1.954, "bader_charge_e": 1.65, "born_charge_11_33_e": [2.68, 2.79], "shift_against_N_pm_per_MV_per_cm": 0.26, "shift_against_N_pm_per_percent_of_strain": 0.83}, "Sc": {"coordination": 4.0, "bond_A": 2.075, "bader_charge_e": 1.89, "born_charge_11_33_e": [3.04, 3.31], "shift_against_N_pm_per_MV_per_cm": 0.42, "shift_against_N_pm_per_percent_of_strain": 2.33}, "B": {"coordination": 3.9, "bond_A": 1.655, "bader_charge_e": 2.19, "born_charge_11_33_e": [2.58, 2.48], "shift_against_N_pm_per_MV_per_cm": 0.32, "shift_against_N_pm_per_percent_of_strain": -0.32}, "N": {"coordination": 3.8, "bond_A": 1.96, "bader_charge_e": -1.72, "born_charge_11_33_e": [-2.77, -2.92]}}, "largest_shear_stress_that_the_held_shape_leaves_GPa": 0.7, "effective_polar_frequency_11_33_per_cm": [545, 480], "ions'_part_of_the_permittivity_33": {"linear": 6.89, "between fields of ±1 MV/cm": 6.89}, "with_the_ions_clamped": {"e33_C_per_m2": -0.88, "C33_GPa": 386}, "ions'_part_of_e33_C_per_m2": {"linear": 2.41, "between strains of ±0.5%": 2.41}}}}, "changes": {"from": "GaN with Sc on 25% of the cation sites, stress-free", "the wurtzite phase's static permittivity along c": {"r²SCAN+rVV10": 0.25, "r²SCAN": 0.25, "PBEsol": 0.23, "LDA": 0.22, "HSE06": 0.22, "methods_agree_on_the_sign": "yes"}, "the wurtzite phase's e33, in C/m²": {"r²SCAN+rVV10": 0.01, "r²SCAN": 0.0, "PBEsol": 0.02, "LDA": 0.03, "HSE06": 0.02, "methods_agree_on_the_sign": "too close to tell"}, "the wurtzite phase's d33 with its plane clamped, in pm/V": {"r²SCAN+rVV10": 0.06, "r²SCAN": 0.03, "PBEsol": 0.1, "LDA": 0.11, "HSE06": 0.07, "methods_agree_on_the_sign": "too close to tell"}, "the wurtzite phase's thickness coupling kt², in %": {"r²SCAN+rVV10": 0.0, "r²SCAN": -0.1, "PBEsol": 0.1, "LDA": 0.2, "HSE06": 0.1, "methods_agree_on_the_sign": "too close to tell"}, "the wurtzite phase's C33, in GPa": {"r²SCAN+rVV10": -1, "r²SCAN": -2, "PBEsol": -1, "LDA": 0, "HSE06": -1, "methods_agree_on_the_sign": "too close to tell"}}, "r²SCAN+rVV10_structure_of_the_wurtzite_phase": {"cell_A": [[9.769, 0.0, 0.0], [0.0, 11.28, 0.0], [0.0, 0.0, 10.328]], "fractional_positions": {"Ga": "0.9992 0.0028 0.9992; 0.1616 0.2529 0.0016; 0.9989 0.1642 0.2516; 0.1599 0.4215 0.2492; 0.9946 0.0010 0.5028; 0.1555 0.2538 0.5011; 0.9954 0.1689 0.7517; 0.1584 0.4188 0.7519; 0.0002 0.5047 0.0051; 0.1542 0.9122 0.2556; 0.9948 0.5029 0.4946; 0.1554 0.7496 0.4953; 0.9931 0.6654 0.7450; 0.1601 0.9164 0.7471; 0.3279 0.1720 0.2586; 0.5036 0.4090 0.2567; 0.5071 0.2473 0.5014; 0.3331 0.4978 0.0061; 0.5014 0.7487 0.9992; 0.5061 0.9186 0.2551; 0.5081 0.7495 0.5036; 0.5028 0.9142 0.7476; 0.8360 0.2494 0.0014; 0.6706 0.1603 0.2554; 0.6734 0.9971 0.5038; 0.8337 0.2504 0.5025; 0.6741 0.1650 0.7494; 0.8387 0.4182 0.7529; 0.6671 0.5017 0.9995; 0.8415 0.7462 0.0057; 0.8421 0.9125 0.2526; 0.6749 0.5010 0.5041; 0.8365 0.7488 0.4941; 0.6764 0.6707 0.7528; 0.8390 0.9135 0.7494", "Sc": "0.1516 0.7482 0.0035; 0.3289 0.9997 0.0059; 0.5015 0.2535 0.0016; 0.3323 0.9956 0.4851; 0.3274 0.1645 0.7400; 0.5046 0.4186 0.7426; 0.3281 0.6697 0.2459; 0.3291 0.4970 0.4903; 0.3302 0.6694 0.7465; 0.6729 0.9952 0.9945; 0.8399 0.4186 0.2440; 0.6739 0.6689 0.2440", "B": "0.0039 0.6735 0.2524", "N": "0.0001 0.0017 0.1888; 0.1606 0.2531 0.1919; 0.9964 0.1647 0.4406; 0.1500 0.4135 0.4353; 0.9978 0.0045 0.6911; 0.1511 0.2570 0.6889; 0.9990 0.1681 0.9408; 0.1635 0.4192 0.9443; 0.0085 0.5321 0.1951; 0.1371 0.7440 0.2065; 0.9970 0.6653 0.4162; 0.1497 0.9130 0.4415; 0.9982 0.5025 0.6856; 0.1511 0.7532 0.6862; 0.9883 0.6583 0.9298; 0.1574 0.9195 0.9362; 0.3289 0.9994 0.2145; 0.5011 0.2425 0.2038; 0.3295 0.1795 0.4497; 0.5139 0.4126 0.4476; 0.3320 0.9867 0.6885; 0.5105 0.2423 0.6902; 0.3244 0.1722 0.9414; 0.5002 0.4272 0.9423; 0.3356 0.4884 0.1997; 0.5007 0.7606 0.1866; 0.3333 0.6776 0.4487; 0.5157 0.9114 0.4425; 0.3222 0.4957 0.6889; 0.5132 0.7502 0.6920; 0.3337 0.6638 0.9542; 0.4975 0.9093 0.9355; 0.6730 0.9953 0.1963; 0.8337 0.2407 0.1898; 0.6710 0.1624 0.4445; 0.8330 0.4147 0.4437; 0.6720 0.9980 0.6952; 0.8338 0.2528 0.6917; 0.6762 0.1700 0.9367; 0.8363 0.4168 0.9472; 0.6588 0.4944 0.1877; 0.8668 0.7426 0.1976; 0.6695 0.6641 0.4436; 0.8351 0.9152 0.4412; 0.6818 0.5078 0.6932; 0.8357 0.7522 0.6839; 0.6719 0.6689 0.9469; 0.8469 0.9071 0.9383"}}, "run_times": ["one phase's search with PET-MAD, and its r²SCAN+rVV10 relaxations in our DFT code, 2 runs (96 atoms): 110 to 185 s each on 8 vCPUs (AMD EPYC).", "r²SCAN+rVV10 relaxations and responses to fields and strains, for 1 phase, in our DFT code (96 atoms): 117 s on one H200.", "the phases relaxed again in r²SCAN, in our DFT code, with steps from PET-MAD (96 atoms): 60 s on 8 vCPUs (AMD EPYC).", "r²SCAN relaxations and responses to fields and strains, for 1 phase, in our DFT code (96 atoms): 83 s on one H200.", "the phases relaxed again in PBEsol, in our DFT code, with steps from PET-MAD (96 atoms): 46 s on 8 vCPUs (AMD EPYC).", "PBEsol relaxations and responses to fields and strains, for 1 phase, in our DFT code (96 atoms): 65 s on one H200.", "the phases relaxed again in LDA, in our DFT code, with steps from PET-MAD (96 atoms): 30 s on 8 vCPUs (AMD EPYC).", "LDA relaxations and responses to fields and strains, for 1 phase, in our DFT code (96 atoms): 68 s on one H200.", "HSE06 relaxations and responses to fields and strains, for 1 phase, in our DFT code (96 atoms): 197 s on one H200."]}